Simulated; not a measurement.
{"formula": "Mn2PdO6", "space_group": "P-31m", "property": "electric field gradients and quadrupole couplings", "method": {"name": "r²SCAN+U+rVV10 (U = 1.7 eV on Mn)", "program": "dft", "known_error": "In our tests on 74 crystals, none a known magnet or with a U, 83 quadrupole couplings lay typically 10% from the measured ones, but small ones can be far off, and in four salts with nearly degenerate d orbitals Fe's Mössbauer splittings were mostly 1.6 to 3 times too large."}, "notes": ["The gradients are for atoms at rest. Vzz is the tensor's principal value of largest size. A coupling is the size of eQVzz/h, for the isotope's tabulated quadrupole moment Q (Stone, IAEA, INDC(NDS)-0833, 2021).", "The gradients are those of the magnetic state, whose order, uneven filling of the orbitals or slight distortion can give a site a gradient or an asymmetry that the structure's symmetry forbids. Where it makes a site's atoms differ, the largest is given. An NQR line leaves out the hyperfine field of that order, which would split it.", "The remaining notes are on the crystal's structure and ground state.", "In our tests on oxides, the gap in r²SCAN with a U missed measured ones by 0.5 eV on average, and was about as often too wide as too narrow.", "r²SCAN+U+rVV10 can choose the wrong magnetic order, or give one to a crystal that really has none."], "caution": "Some of these results are doubtful; see the notes after them.", "values": {"sites": {"Mn": {"Vzz_1e21_V_per_m2": 2.12, "asymmetry": 0.0, "Vzz_axis": "along c", "isotope": "55Mn", "quadrupole_coupling_size_MHz": 17.0, "highest_NQR_line_MHz": 5.09}, "Pd": {"Vzz_1e21_V_per_m2": null}, "O": {"Vzz_1e21_V_per_m2": 6.23, "asymmetry": 0.83, "isotope": "17O", "quadrupole_coupling_size_MHz": 3.86, "highest_NQR_line_MHz": 1.05}}}, "structure": {"cell": {"a": 5.052, "c": 4.375}, "sites": [["Mn", "2c", "1/3", "2/3", 0], ["Pd", "1a", 0, 0, 0], ["O", "6k", 0.3462, 0, 0.2197]], "relaxed_in": "r²SCAN+U+rVV10 (U = 1.7 eV on Mn)", "starting_structure": "a calculated one from the Alexandria database"}, "ground_state": {"method": "r²SCAN+U+rVV10", "program": "dft", "energy_above_hull_meV_per_atom": 78, "magnetic_order": "antiferromagnetic"}, "notes_on_the_results": {"notes": ["In 10²¹ V/m², Vzz comes out as −4.75 (asymmetry 0.00) at Pd. That isn't given as a value, since it's what is left of large parts that cancel, on which our codes have disagreed.", "By Löwdin's projections, Mn's d orbitals hold 4.98 electrons, and dxy + dx²−y² − (dxz + dyz)/2 − dz² is −0.03, with z along the axis of Vzz. These counts move charge from anions to cations, so they compare only between sites with like neighbours, and to about 0.03 electron. A positive imbalance makes Vzz more positive, but uneven p orbitals, which aren't counted, often outweigh it.", "Where the asymmetry is near 1, Vzz's sign and axis say little."]}, "run_times": {"this_property": ["r²SCAN+U+rVV10 single point with electric field gradients (18 atoms, 320 k-points, spin-polarised): 9 s on 16 vCPUs (AMD EPYC).", "r²SCAN+U+rVV10 single point (18 atoms, 320 k-points, spin-polarised): 19 s on 16 vCPUs (AMD EPYC).", "Together these used 7.5 vCPU-minutes."]}}